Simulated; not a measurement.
{"formula": "LiIrPt2", "space_group": "Cmmm", "property": "relaxed structure and formation energy", "method": {"name": "r²SCAN", "program": "our DFT code", "known_error": "On alloys and other crystals with few anions or none in our tests, it missed measured formation enthalpies by 0.05 eV per atom and volumes by 1.5% on average. Its competing phases and elements may have used any of our builds. Put on one zero, their energies agreed within 0.13 meV per atom in nine of ten, but about one magnetic run in fifty ended in another state."}, "notes": ["A learned potential took the relaxation's first steps, and DFT finished it. No distortion of lower symmetry was looked for, except any that an order of spins or orbitals brings, so the crystal may be unstable against one.", "The values with spin–orbit coupling rest on a further run, with no atom moved. All the others leave it out. In our tests on six compounds, our DFT code and VASP differed by 0.01 eV per atom on average in the coupling's effect on the formation energy.", "The hull is built from a list of measured and predicted phases of these elements, in the same method. Most of those were relaxed by a learned potential and then loosely by DFT, which in a few left the potential's cell as it was.", "In our tests the cohesive energies of 22 transition metals missed by 0.4 eV per atom on average, and a compound carries its elements' errors in proportion.", "The states at the Fermi level are averaged over about 0.1 eV.", "The formation energy is relative to bcc Li, fcc Ir and fcc Pt.", "Our list of phases has no other structure of this formula, so none was compared."], "structure": {"cell": {"a": 5.433, "b": 7.651, "c": 2.703}, "sites": [["Li", "2a", 0, 0, 0], ["Ir", "2b", 0.5, 0, 0], ["Pt", "4f", 0.25, 0.25, 0.5]], "relaxed_in": "r²SCAN", "before_relaxation": {"source": "a calculated one from the Alexandria database", "space_group": "Cmmm", "cell": {"a": 5.501, "b": 7.724, "c": 2.716}, "sites": [["Li", "2a", 0, 0, 0], ["Ir", "2b", 0.5, 0, 0], ["Pt", "4f", 0.25, 0.25, 0.5]]}}, "values": {"formation_energy_eV_per_atom": -0.409, "energy_above_hull_meV_per_atom": 0, "cohesive_energy_eV_per_atom": 5.42, "band_gap_eV": 0.0, "states_at_fermi_level_per_eV_per_atom": 0.5, "unenhanced_sommerfeld_coefficient_mJ_per_K2_per_mol_of_atoms": 1.18, "density_g_per_cm3": 17.42, "volume_Å3_per_atom": 14.05, "magnetic_order": "none", "formation_energy_with_spin_orbit_eV_per_atom": -0.398, "band_gap_with_spin_orbit_eV": 0.0, "states_at_fermi_level_with_spin_orbit_per_eV_per_atom": 0.51, "dimensions_of_bonding": 3, "is_polar": false, "nearest_neighbours_Å": {"Ir–Ir": 2.7, "Li–Li": 2.7, "Pt–Pt": 2.7}, "neighbours": {"Li": "2 Li at 2.70 Å, 8 Pt at 2.71 Å and 2 Ir at 2.72 Å [cuboctahedron]", "Ir": "2 Ir at 2.70 Å, 8 Pt at 2.71 Å and 2 Li at 2.72 Å [cuboctahedron]", "Pt": "4 Pt (2 at 2.70 and 2 at 2.72 Å), 4 Li at 2.71 Å and 4 Ir at 2.71 Å [cuboctahedron]"}, "lowest_mixture_of_other_formulas": [{"formula": "Li3Pt5", "space_group": "R-3m", "share_of_atoms": 0.5, "formation_energy_eV_per_atom": -0.578, "structure_is_from": "Alexandria"}, {"formula": "LiPt3", "space_group": "Cmmm", "share_of_atoms": 0.25, "formation_energy_eV_per_atom": -0.47, "structure_is_from": "Alexandria"}, {"formula": "Ir", "share_of_atoms": 0.25}], "energy_above_that_mixture_meV_per_atom": -2}, "notes_on_the_results": {"notes": ["The relaxed crystal is itself among the listed phases, one from Alexandria.", "No lower state came from starting with parallel or opposed spins."]}, "run_times": {"relaxation_and_ground_state": ["The learned potential PET-MAD, first guess at the structure, which DFT may not use (4 atoms): 17 s on 4 vCPUs (AMD EPYC).", "Our DFT code, r²SCAN single point, 11 runs: from 8 s (4 atoms, 144 k-points, spin-polarised) to 30 s (8 atoms, 320 k-points, spin-polarised, light settings) on 4 vCPUs (Intel Xeon), summing to 3.0 min.", "Our DFT code, r²SCAN relaxation (4 atoms, 704 k-points, 5 steps): 17 s on 4 vCPUs (Intel Xeon).", "Our DFT code, r²SCAN relaxation (4 atoms, 3,456 k-points, 5 steps): 23 s on 16 vCPUs (Intel Xeon).", "Our DFT code, r²SCAN single point with band energies (4 atoms, 784 k-points, bands at 553 k-points): 19 s on 4 vCPUs (Intel Xeon).", "Our DFT code, r²SCAN single point with density of states (4 atoms, 2,592 k-points): 33 s on 4 vCPUs (Intel Xeon).", "Our DFT code, r²SCAN+SOC single point with density of states (4 atoms, 2,592 k-points): 30 s on 16 vCPUs (Intel Xeon).", "Together these used 32 vCPU-minutes."]}}